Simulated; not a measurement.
{"formula": "Rb2Fe2Br7", "space_group": "P1", "property": "electric field gradients and quadrupole couplings", "method": {"name": "r²SCAN+U+rVV10 (U = 2.5 eV on Fe)", "program": "dft", "known_error": "In our tests on 74 crystals, none a known magnet or with a U, 83 quadrupole couplings lay typically 10% from the measured ones, but small ones can be far off, and in four salts with nearly degenerate d orbitals Fe's Mössbauer splittings were mostly 1.6 to 3 times too large."}, "notes": ["The gradients are for atoms at rest. Vzz is the tensor's principal value of largest size. A coupling is the size of eQVzz/h, for the isotope's tabulated quadrupole moment Q (Stone, IAEA, INDC(NDS)-0833, 2021). A site's number counts its element's sites in the structure's order.", "The gradients are those of the magnetic state, whose order, uneven filling of the orbitals or slight distortion can give a site a gradient or an asymmetry that the structure's symmetry forbids. Where it makes a site's atoms differ, the largest is given. An NQR line leaves out the hyperfine field of that order, which would split it.", "The remaining notes are on the crystal's structure and ground state.", "In our tests on five chlorides and bromides, the gap in r²SCAN with a U was up to 1.5 eV too narrow.", "r²SCAN+U+rVV10 can choose the wrong magnetic order, or give one to a crystal that really has none.", "With a U, an order of the d orbitals can distort a crystal far more than it really does."], "caution": "Some of these results are doubtful; see the notes after them.", "values": {"sites": {"Rb1": {"Vzz_1e21_V_per_m2": 2.0, "asymmetry": 0.25, "isotope": "87Rb", "quadrupole_coupling_size_MHz": 6.46, "highest_NQR_line_MHz": 3.27}, "Rb2": {"Vzz_1e21_V_per_m2": -3.4, "asymmetry": 0.06, "isotope": "87Rb", "quadrupole_coupling_size_MHz": 11.0, "highest_NQR_line_MHz": 5.48}, "Fe1": {"Vzz_1e21_V_per_m2": -1.8, "asymmetry": 0.9}, "Fe2": {"Vzz_1e21_V_per_m2": 14.0, "asymmetry": 0.78}, "Br1": {"Vzz_1e21_V_per_m2": 22.8, "asymmetry": 0.1, "Vzz_axis": "towards a neighbouring Fe", "isotope": "79Br", "quadrupole_coupling_size_MHz": 171, "highest_NQR_line_MHz": 85.4}, "Br2": {"Vzz_1e21_V_per_m2": 21.6, "asymmetry": 0.39, "Vzz_axis": "at 14° to its shortest bond (to Fe)", "isotope": "79Br", "quadrupole_coupling_size_MHz": 161, "highest_NQR_line_MHz": 82.6}, "Br3": {"Vzz_1e21_V_per_m2": 17.8, "asymmetry": 0.12, "Vzz_axis": "towards a neighbouring Fe", "isotope": "79Br", "quadrupole_coupling_size_MHz": 133, "highest_NQR_line_MHz": 66.6}, "Br4": {"Vzz_1e21_V_per_m2": 18.1, "asymmetry": 0.04, "Vzz_axis": "towards a neighbouring Fe", "isotope": "79Br", "quadrupole_coupling_size_MHz": 135, "highest_NQR_line_MHz": 67.5}, "Br5": {"Vzz_1e21_V_per_m2": 21.2, "asymmetry": 0.16, "Vzz_axis": "towards a neighbouring Fe", "isotope": "79Br", "quadrupole_coupling_size_MHz": 158, "highest_NQR_line_MHz": 79.5}, "Br6": {"Vzz_1e21_V_per_m2": 21.3, "asymmetry": 0.03, "Vzz_axis": "towards a neighbouring Fe", "isotope": "79Br", "quadrupole_coupling_size_MHz": 159, "highest_NQR_line_MHz": 79.6}, "Br7": {"Vzz_1e21_V_per_m2": 17.6, "asymmetry": 0.31, "Vzz_axis": "towards a neighbouring Fe", "isotope": "79Br", "quadrupole_coupling_size_MHz": 131, "highest_NQR_line_MHz": 66.7}}}, "structure": {"cell": {"a": 6.043, "b": 7.188, "c": 9.179, "alpha": 107.74, "beta": 94.11, "gamma": 90.78}, "sites": [["Rb", "1a", 0, 0, 0], ["Rb", "1a", 0.4916, 0.5411, 0.4856], ["Fe", "1a", 0.1821, 0.0362, 0.4919], ["Fe", "1a", 0.3935, 0.453, 0.9227], ["Br", "1a", 0.3549, 0.8498, 0.2756], ["Br", "1a", 0.491, 0.1815, 0.6697], ["Br", "1a", 0.4926, 0.7519, 0.8671], ["Br", "1a", 0.5109, 0.292, 0.1099], ["Br", "1a", 0.9781, 0.2651, 0.4087], ["Br", "1a", 0.9824, 0.8264, 0.5905], ["Br", "1a", 0.9876, 0.4345, 0.8914]], "relaxed_in": "r²SCAN+U+rVV10 (U = 2.5 eV on Fe)", "starting_structure": "a calculated one from the Alexandria database"}, "ground_state": {"method": "r²SCAN+U+rVV10", "program": "dft", "energy_above_hull_meV_per_atom": 59, "magnetic_order": "ferrimagnetic"}, "notes_on_the_results": {"notes": ["By Löwdin's projections, Br1's p orbital along the axis of Vzz holds 1.71 electrons, and the two across it 1.90 each on average; Br2's p orbital along the axis of Vzz holds 1.71 electrons, and the two across it 1.89 each on average; Br6's p orbital along the axis of Vzz holds 1.72 electrons, and the two across it 1.91 each on average. These counts move charge from anions to cations, so they compare only between sites with like neighbours, and to about 0.03 electron. In our tests an imbalance of under 0.2 electron followed the gradient poorly.", "Where the asymmetry is near 1, Vzz's sign and axis say little.", "The remaining notes are on the crystal's structure and ground state.", "The crystal's relaxation began in space group C2/m with 11 atoms in the primitive cell, and didn't keep that symmetry.", "The electrons with a U may settle in several states, and this is the lowest that a search found in this cell."]}, "run_times": {"this_property": ["r²SCAN+U+rVV10 single point with electric field gradients (22 atoms, 64 k-points, spin-polarised): 6.6 min on 16 vCPUs (Intel Xeon).", "r²SCAN+U+rVV10 single point (22 atoms, 64 k-points, spin-polarised): 1.9 min on 16 vCPUs (AMD EPYC).", "Together these used 2.3 vCPU-hours."]}}